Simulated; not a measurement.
{"formula": "La2AuGa", "space_group": "P2_1/m", "property": "Mössbauer parameters", "of": {"nucleus": "197Au"}, "method": {"name": "r²SCAN", "program": "dft", "known_error": "Those of linear gold(I) were 11 to 38% too small, and those of square-planar gold(III) up to 1.9 mm/s off, most of all where the measured one is near zero."}, "notes": ["Spin–orbit coupling is left out, which can move the gradients at and beside Au. In our tests it moved some heavy elements' by next to nothing, and Bi's in Bi₂Se₃ by over half.", "The line was fitted to shifts from −1.47 to +2.45 mm/s, so one outside that range may be further off."], "values": {"sites": {"Au": {"isomer_shift_mm_per_s": null, "quadrupole_splitting_mm_per_s": 3.58, "Vzz_1e21_V_per_m2": 33.8, "asymmetry": 0.02, "Vzz_axis": "at 89° to its shortest bond (to Ga)"}}}, "structure": {"cell": {"a": 6.12, "b": 4.605, "c": 8.599, "beta": 111.69}, "sites": [["La", "2e", 0.1961, 0.25, 0.4214], ["La", "2e", 0.7131, 0.25, 0.9364], ["Au", "2e", 0.1473, 0.25, 0.7899], ["Ga", "2e", 0.6232, 0.25, 0.2912]], "relaxed_in": "r²SCAN", "starting_structure": "a calculated one from the Alexandria database"}, "ground_state": {"method": "r²SCAN", "program": "dft", "energy_above_hull_meV_per_atom": 59, "magnetic_order": "none"}, "notes_on_the_results": {"notes": ["The parameters are for atoms at rest. Velocities are for the γ ray of 77.3 keV. The splitting has the sign of eQVzz, for the ground level's tabulated quadrupole moment Q of +547 mb (Stone, IAEA, INDC(NDS)-0833, 2021).", "At Au the isomer shift comes out as +6.59 mm/s.", "By Löwdin's projections in the DFT code, Au's d orbitals hold 9.54 electrons, and dxy + dx²−y² − (dxz + dyz)/2 − dz² is −0.02, with z along the axis of Vzz. These counts move charge from anions to cations, so they compare only between sites with like neighbours, and to about 0.03 electron. A positive imbalance makes Vzz more positive, but uneven p orbitals, which aren't counted, often outweigh it.", "The isomer shift is against a source in Pt, from the density at the nucleus by a straight line that is fitted to the measured shifts of 12 sites. It misses those by nearly a fifth of their range, so the shift isn't given as a value."]}, "run_times": {"this_property": ["r²SCAN single point with electric field gradients (8 atoms, 1,728 k-points): 77 s on 16 vCPUs (Intel Xeon).", "r²SCAN single point with electric field gradients on a coarser k-mesh as a check (8 atoms, 880 k-points): 2.4 min on 4 vCPUs (Intel Xeon).", "r²SCAN single point (8 atoms, 384 k-points): 9 s on 16 vCPUs (AMD EPYC).", "Together these used 32 vCPU-minutes."]}}